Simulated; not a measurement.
{"formula": "DyS2", "space_group": "P4/nmm", "property": "optical response and colour of a metal", "method": {"name": "r²SCAN", "program": "our DFT code", "known_error": "In our tests on 21 metals, its reflectance near 633 nm missed the measured one by 4 percentage points in the median, but by 19 to 28 in copper, TiN and AuAl₂, and in an earlier test by 38 in VN."}, "notes": ["The spectrum is that of independent particles, without local fields or spin–orbit coupling. The free electrons' damping isn't calculated, but taken as 0.1 eV. The transitions between bands are smeared by 0.1 eV, and their lifetimes, which would smooth peaks and dips, are left out.", "The 4f electrons of Dy are held in the core, so every transition from or to them is missing.", "The lowest plasmon is taken as the first energy at which ε₁ rises through zero with an ε₂ under 2, or under 5 if that zero is sharp. The strongest peak of energy loss can lie far higher.", "The remaining notes are on the crystal's structure and ground state.", "A real form can lie above another if it is made at high pressure or temperature. DFT can also misrank two forms, as r²SCAN puts rutile above anatase, and hcp Co above bcc.", "Dy is calculated as trivalent, with its 4f electrons held in the core, so their moment and levels are left out. Its PAW file is pslibrary's, regenerated with an added f projector that was set by agreement with VASP."], "structure": {"origin_choice": 2, "cell": {"a": 3.855, "c": 7.919}, "sites": [["Dy", "2c", 0.25, 0.25, 0.2733], ["S", "2a", 0.75, 0.25, 0], ["S", "2c", 0.25, 0.25, 0.6321]], "relaxed_in": "r²SCAN", "starting_structure": "a calculated one from the Materials Project"}, "values": {"unscreened_plasma_energy_of_free_electrons_eV": 5.47, "least_unscreened_plasma_energy_over_polarisations_eV": 0.19, "polarisation_of_plasmon_and_onset": "across c", "lowest_plasmon_eV": 2.55, "interband_onset_eV": null, "width_of_clear_window_above_plasmon_eV": 0.0, "reflectance_percent": {"450 nm": 13, "550 nm": 43, "633 nm": 61, "650 nm": 62}, "permittivity_at_633_nm": {"ε1": -0.45, "ε2": 1.3}, "dip_in_reflectance": {"wavelength_nm": 440, "reflectance_percent": 13}, "interband_ε2": {"0.5 eV": 4.6, "0.75 eV": 1.3, "1 eV": 0.7, "1.25 eV": 0.71, "1.5 eV": 0.81, "2 eV": 0.92, "3 eV": 1.2, "5 eV": 8.7}, "plasmonic_quality_−ε1/ε2_at_633_nm": 0.35, "colour_CIELAB": {"L*": 72, "a*": 7, "b*": 45, "C*": 45}, "sunlight_absorbed_by_an_opaque_piece_percent": 45, "daylight_through_a_10_nm_film_percent": 70, "width_of_hyperbolic_range_eV": 1.98, "absorption_of_a_small_sphere_in_water_um2_per_um3": {"400 to 700 nm": 31, "700 to 1350 nm": 2.5}, "mean_interband_ε2_from_800_to_2500_nm": 1.2}, "ground_state": {"method": "r²SCAN", "program": "our DFT code", "energy_above_hull_meV_per_atom": 79, "magnetic_order_without_4f_moments": "none"}, "notes_on_the_results": {"notes": ["A reflectance is a flat surface's at normal incidence, and the colour is that of its mirror reflection in daylight. They and ε are means over polarisations. The film is free-standing, and the sunlight is AM1.5G. The sphere is far smaller than the wavelength, and a value for a range is a mean over photon energy. The dip is the lowest clear local minimum from 390 to 750 nm, and its place is only rough.", "The crystal is so anisotropic that the film is calculated from the whole tensor of ε, and not from its mean. The film's value is the daylight that passes through flat grains which are much wider than the wavelength, averaged over all their orientations, for unpolarised light that falls face on. A single crystal 10 nm thick would pass 58 to 81%, depending on its orientation. A film whose grains are far smaller than its thickness would pass 69%, by Bruggeman's effective medium. We haven't tested either model of the grains against a measured film, and grains of a size between them can give a value outside both.", "The free electrons' plasma energy is 5.47 eV (6.7 across c and 0.2 along c). The plasmon is given for light polarised across c, where the crystal conducts best. With the transitions between bands, the lowest plasmon lies at 2.55 eV, where that polarisation's ε₁ rises through zero and ε₂, with the free electrons' part, is 1.6. By axis, the lowest plasmons are: 2.55 eV across c and none under 8 eV (a zero at 6.32 eV is too damped) along c.", "Up to 8 eV, the mean ε₂ of the transitions between bands has a local peak of 12 at 5.9 eV. For light polarised across c, the ε₂ of the transitions between bands is already over 1 at 0.3 eV, the lowest energy that is looked at, so no onset is given. But it falls under 1 higher up. Counting only energies below 5 eV, it stays there longest from 1.00 eV, and that stretch ends at 1.44 eV. It is over 1 at the plasmon, so no clear window, in which it would stay under 1, opens there.", "At 633 nm, by axis, ε is −5.0 + 1.7i across c and 8.7 + 0.48i along c. Depending on the polarisation, it reflects 79% across c and 24% along c, a contrast of 54 points by the unrounded values.", "Between 0.5 and 5 eV, a small sphere of it in water absorbs with its most prominent peak at 2.09 eV, where its cross-section for each volume is 92 μm² per μm³ and ε is −3.5 + 1.6i for the polarisation that absorbs most. The sphere's plasmon needs ε₁ near −3.5 and a small ε₂.", "From 0.3 eV, the lowest energy that is looked at, to 2.28 eV the crystal is hyperbolic: ε₁ is negative for one polarisation and positive for another, and in both larger in size than ε₂. The loss matters least at 1.11 eV, where ε is −31 + 4.1i across c and 8.1 + 0.24i along c. Its upper end is set by the negative ε₁, and just beyond it ε is −1.6 + 1.7i across c.", "The remaining notes are on the crystal's structure and ground state.", "Another structure of this formula, one built by analogy with a form of TbS₂, in space group P2_1/c, lies 70 meV per atom below the crystal."]}, "run_times": {"this_property": ["Our DFT code, r²SCAN single point with independent-particle optics (6 atoms, 486 k-points, 45 empty bands): 6.7 min on 4 vCPUs (AMD EPYC)."]}}